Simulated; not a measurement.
{"formula": "Sr4As3", "space_group": "I-43d", "property": "plasma frequency and Fermi velocity", "method": {"name": "r²SCAN+rVV10", "program": "The DFT code and BoltzTraP2 26.3.1", "known_error": "In our tests on 28 metals, its plasma frequencies missed the measured ones by 13% in the median and were mostly too high, most of all in the magnets Fe and FeSn, at 1.7 and 2.6 times the measured."}, "notes": ["BoltzTraP2 interpolated the bands from 29 irreducible k-points. The sums over the Fermi surface are at 300 K, without spin–orbit coupling. The plasma frequency is Drude's, unscreened. All electrons are taken to have one mean free path λ, which isn't calculated. Correlations that make electrons heavier are left out."], "values": {"plasma_frequency_eV": 1.71, "rms_fermi_velocity_1e5_m_per_s": 1.87, "resistivity_times_mean_free_path_1e-16_ohm_m2": 35.3}, "structure": {"cell": {"a": 9.413}, "sites": [["Sr", "16c", 0.0703, 0.0703, 0.0703], ["As", "12a", 0.375, 0, 0.25]], "relaxed_in": "r²SCAN+rVV10", "starting_structure": "a calculated one from the Alexandria database"}, "ground_state": {"method": "r²SCAN+rVV10", "program": "dft", "energy_above_hull_meV_per_atom": 44, "magnetic_order": "none"}, "notes_on_the_results": {"notes": ["On their own k-mesh, these sums have 0.95 states per eV and atom at the Fermi level.", "The remaining notes are on the crystal's structure and ground state.", "The crystal lies 44 meV per atom above another structure of this formula, a measured one (COD 8103902) in space group Pbam."]}, "run_times": {"this_property": ["r²SCAN+rVV10 single point with band energies, 3 runs (14 atoms, 5×5×5 k-mesh): from 8 s (bands at 16 k-points) to 54 s (bands at 320 k-points) on 16 vCPUs (Intel Xeon), summing to 70 s.", "BoltzTraP2, band interpolation and Boltzmann transport, 2 runs (14 atoms): 2 s (7 bands, 16 irreducible k-points) and 2 s (8 bands, 29 irreducible k-points) on 4 vCPUs (AMD EPYC).", "Together these used 19 vCPU-minutes."]}}